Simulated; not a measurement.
{"formula": "C26H34N2O4S4", "space_group": "P-1", "property": "band gap", "method": {"name": "HSE06, without phonons or spin–orbit coupling, but for the values that name the coupling", "program": "dft", "known_error": ""}, "notes": ["HSE06's band edges were sought on its k-mesh, at points where the ground state's bands lie at or near their edges, and where its own levels pointed to a narrower gap. So a place that symmetry doesn't fix is usually taken from those bands, and is only rough.", "Coordinates of k are in the reciprocal axes of the conventional cell."], "structure": {"cell": {"a": 7.046, "b": 8.003, "c": 12.425, "alpha": 87.63, "beta": 83.18, "gamma": 65.81}, "sites": [["C", "2i", 0.032, 0.2897, 0.153], ["C", "2i", 0.0744, 0.7709, 0.3707], ["C", "2i", 0.0922, 0.1694, 0.5321], ["C", "2i", 0.1641, 0.3974, 0.1199], ["C", "2i", 0.2852, 0.8585, 0.7635], ["C", "2i", 0.2936, 0.7204, 0.6969], ["C", "2i", 0.3201, 0.7731, 0.0564], ["C", "2i", 0.404, 0.0922, 0.8118], ["C", "2i", 0.4167, 0.2473, 0.4221], ["C", "2i", 0.4239, 0.9424, 0.7387], ["C", "2i", 0.4288, 0.1102, 0.3519], ["C", "2i", 0.4428, 0.6645, 0.6024], ["C", "2i", 0.4532, 0.6983, 0.1484], ["H", "2i", 0.0044, 0.7962, 0.2945], ["H", "2i", 0.0207, 0.1946, 0.4563], ["H", "2i", 0.0684, 0.701, 0.9096], ["H", "2i", 0.0645, 0.5414, 0.1072], ["H", "2i", 0.1299, 0.1454, 0.1658], ["H", "2i", 0.174, 0.8456, 0.369], ["H", "2i", 0.1738, 0.6249, 0.375], ["H", "2i", 0.1539, 0.8405, 0.0859], ["H", "2i", 0.1971, 0.0246, 0.5369], ["H", "2i", 0.1723, 0.9051, 0.8344], ["H", "2i", 0.2653, 0.3892, 0.1819], ["H", "2i", 0.2619, 0.3395, 0.0445], ["H", "2i", 0.3412, 0.6599, 0.0033], ["H", "2i", 0.3259, 0.0409, 0.3686], ["H", "2i", 0.366, 0.8704, 0.0082], ["H", "2i", 0.3947, 0.6174, 0.2043], ["H", "2i", 0.3838, 0.3844, 0.8807], ["O", "2i", 0.2672, 0.1515, 0.8873], ["O", "2i", 0.4465, 0.8459, 0.2144], ["N", "2i", 0.4355, 0.5262, 0.5431], ["S", "2i", 0.1263, 0.6079, 0.7218], ["S", "2i", 0.2368, 0.3111, 0.5371]], "relaxed_in": "r²SCAN+rVV10", "starting_structure": "a measured one from the Crystallography Open Database"}, "values": {"band_gap_eV": 1.63, "gap_type": "indirect", "valence_top_at": "zone-boundary point k = (0, 0.5, 0)", "conduction_bottom_at": "Γ", "least_direct_gap_eV": 1.86, "least_direct_gap_at": "near k = (0.04, −0.24, 0.11)", "band_gap_with_spin_orbit_eV": 1.63}, "ground_state": {"method": "r²SCAN+rVV10", "program": "dft", "energy_above_hull_meV_per_atom": 168, "band_gap_eV": 1.09, "magnetic_order": "none"}, "notes_on_the_results": {"notes": ["Spin–orbit coupling doesn't change the gap in r²SCAN on this structure, and so is taken not to change HSE06's.", "The remaining notes are on the crystal's structure and ground state.", "Its volume ends 5% smaller than in the measured structure from which it began. The calculation leaves out thermal and zero-point expansion."]}, "run_times": {"this_property": ["HSE06 single point with band energies (70 atoms, 18 k-points, bands at 7 k-points): 65 s on 32 vCPUs (Intel Xeon).", "r²SCAN single point, 2 runs (70 atoms): 7 s (18 k-points) and 18 s (80 k-points) on 16 vCPUs (AMD EPYC).", "r²SCAN single point with band energies, 3 runs (70 atoms, 18 k-points): from 15 s (bands at 30 k-points) to 56 s (bands at 95 k-points) on 16 vCPUs, summing to 89 s.", "r²SCAN+SOC single point with band energies (70 atoms, 18 k-points, with a search for the band edges over many further k-points): 29 s on 16 vCPUs (AMD EPYC).", "Together these used 73 vCPU-minutes.", "Of these, the runs added for a study of the band edges with spin–orbit coupling (methods run: r²SCAN, r²SCAN+SOC) used 38 vCPU-minutes.", "A calculation may also rest on runs that weren't added for it."]}}